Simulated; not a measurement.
{"formula": "Sr3NiNb2O9", "space_group": "P-3m1", "property": "surface energy and band edges", "of": {"face": "(1 0 -1 1)", "terminations": ["half a plane of NiO2, with SrO at 0.67 Å beneath it as cut", "half a plane of NiO2, with SrO at 0.67 Å beneath it as cut"]}, "method": {"name": "r²SCAN+U (U = 2.4 eV on Ni) on a slab, with HSE06 for the band edges that are marked so", "program": "dft", "known_error": "Magnets with a gap are untested, and on ten faces of other crystals ionisation energies were on average 0.8 eV too low in r²SCAN and 0.4 eV off in HSE06, and up to 1.7 and 1.1 too low. No slab in those tests had a U."}, "notes": ["The slab was started in the crystal's magnetic order, and no other was tried at the face.", "The band edges are the crystal's own, and leave out the face's states in the gap, which either side may hold.", "The moments are sizes, for each element's outermost atoms, however deep those lie. Each is within a sphere whose radius is about 0.4 of its atom's shortest bond, so a change in that bond at the face changes the value by that alone.", "The cut leaves half of one plane on each side, and a face that ends in a whole plane can have very different values.", "The cut breaks 25.0 Sr–O (2.81 to 2.84 Å), 6.3 Ni–O (2.04 Å) and 4.2 Nb–O (2.06 Å) bonds per nm², for the two new faces together.", "The slab's two sides end in the same planes, but their atoms may lie differently, so its energy and stress are their means, and any pair of numbers has one for each.", "With a U, the d or f electrons at a face may have several states, and no other was sought.", "The slab is bare and stoichiometric. A learned potential (PET-OMat) chose its cut and starting positions, from which r²SCAN+U relaxed it, with its middle held. A reconstruction may have been missed.", "The remaining notes are on the crystal's structure and ground state.", "In our tests on oxides of divalent Mn or Ni, the gap in r²SCAN with a U was mostly too narrow, by up to 1.8 eV.", "r²SCAN+U can choose the wrong magnetic order, or give one to a crystal that really has none."], "caution": "Some of these results are doubtful; see the notes after them.", "structure": {"cell": {"a": 5.646, "c": 6.94}, "sites": [["Sr", "1a", 0, 0, 0], ["Sr", "2d", "1/3", "2/3", 0.3356], ["Ni", "1b", 0, 0, 0.5], ["Nb", "2d", "1/3", "2/3", 0.8194], ["O", "3e", 0.5, 0, 0], ["O", "6i", 0.1688, 0.8312, 0.6715]], "relaxed_in": "r²SCAN+U (U = 2.4 eV on Ni)", "starting_structure": "a calculated one, made by putting other elements into a structure from the Materials Project or the Crystallography Open Database and relaxing it with the learned potential PET-OMat", "slab": {"atoms": 150, "thickness_A": 20.0, "surface_cell": {"a": 8.95, "b": 11.29, "gamma": 108.4}}}, "values": {"mean_surface_energy_J_per_m2": 1.17, "ionisation_energy_eV": [5.67, 5.67], "electron_affinity_eV": [2.58, 2.59], "ionisation_energy_hse06_eV": [6.37, 6.37], "electron_affinity_hse06_eV": [2.29, 2.3], "empty_surface_states_below_conduction_bottom_eV": 0.85, "mean_tensile_surface_stress_averaged_over_directions_N_per_m": 0.1, "outer_atoms_move_out_from_slab_middle_A": [{"O": -0.49, "Ni": -0.44}, {"O": -0.49, "Ni": -0.43}], "moment_within_spheres_of_topmost_atoms_μB": [{"Ni": 1.54}, {"Ni": 1.54}], "their_moment_within_spheres_in_the_crystal_μB": [{"Ni": 1.71}, {"Ni": 1.71}]}, "ground_state": {"method": "r²SCAN+U", "program": "dft", "energy_above_hull_meV_per_atom": 0, "magnetic_order": "antiferromagnetic"}, "notes_on_the_results": {"notes": ["Relaxing moves O atoms by up to 1.2 Å, so the values are of a face that has rearranged, and may no longer end as it was cut.", "Relaxed in a learned potential, the crystal itself gains a little by distorting, which may have lowered this surface energy by up to 0.08 J/m²."]}, "run_times": {"this_property": ["The learned potential PET-OMat, first guess at the structure, which DFT may not use (30 atoms): 10 s on 4 vCPUs (Intel Xeon).", "The learned potential PET-OMat, screening and relaxations of candidate slabs, 4 runs: from 3.5 min (at most 96 atoms, 1 face) to 10 min (at most 200 atoms, 5 faces) on 16 vCPUs (AMD EPYC), summing to 25 min.", "r²SCAN+U relaxation in a fixed cell, 6 runs (spin-polarised, cell with vacuum): from 57 s (60 atoms, 6 k-points, 7 steps) to 6.8 min (150 atoms, 4 k-points, 7 steps) on 16 vCPUs (AMD EPYC), summing to 19 min.", "r²SCAN+U single point, 13 runs (spin-polarised): from 13 s (30 atoms, 40 k-points) to 5.1 min (150 atoms, 6 k-points, cell with vacuum) on 16 vCPUs (AMD EPYC), summing to 23 min.", "r²SCAN+U single point with band energies, 3 runs (spin-polarised, cell with vacuum): from 4.6 min (90 atoms, 8 k-points, bands at 22 k-points) to 14 min (150 atoms, 6 k-points, bands at 17 k-points) on 16 vCPUs (AMD EPYC), summing to 23 min.", "r²SCAN+U single point with band energies, 2 runs (30 atoms, 18 k-points, bands at 1 k-point, spin-polarised): 25 to 26 s each on 4 vCPUs (AMD EPYC).", "HSE06 single point with band energies (30 atoms, 18 k-points, bands at 6 k-points, spin-polarised): 75 s on 16 vCPUs (AMD EPYC).", "HSE06 single point, 3 runs (spin-polarised, cell with vacuum): from 5.1 min (60 atoms, 6 k-points) to 8.8 min (90 atoms, 4 k-points) on 16 vCPUs (AMD EPYC), summing to 21 min.", "Together these used 30 vCPU-hours.", "These runs were for 3 cuts of its faces together."]}}